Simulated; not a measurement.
{"formula": "TlEuCl3", "space_group": "Cmcm", "property": "magnetic ordering temperature, exchange couplings and magnons", "method": {"name": "r²SCAN+U (U = 5.4 eV on Eu) linear response, with a classical Monte Carlo", "program": "The DFT code and UppASD 6.0.2", "known_error": "It gave 0.5 to 2.9 times the measured one, and came within a quarter for none."}, "notes": ["These values belong to the calculated collinear order, which may well not be the real one, and another order would have others.", "The spins are turned slightly, with all the electrons free to relax, and the energy is mapped on E = −Σ J e·e over pairs of unit vectors, so a positive J favours parallel spins.", "The Curie–Weiss temperature is much rougher than an ordering temperature, and can have the wrong sign where couplings compete.", "A coupling's neighbours are the number of such pairs that an atom of its first site has, on average.", "With the same couplings, quantum spins S would have mean-field and Curie–Weiss temperatures (S + 1)/S times as large as these classical ones.", "The model leaves out the spins' dipolar energy, which matters where they order at a few kelvin.", "With a U the couplings and magnons may still be too strong. Classical spins order too low, which can hide that in the temperature.", "The values leave out spin–orbit coupling.", "The remaining notes are on the crystal's structure and ground state.", "r²SCAN can make the volume of a compound of divalent Eu 5% too small.", "r²SCAN puts europium's filled 4f states too high, so the real gap may be much wider than r²SCAN's.", "The ground state's two gaps alone don't show whether spin–orbit coupling has inverted the bands.", "With spin–orbit coupling a gap in r²SCAN+rVV10 is usually too narrow, unless the bands are inverted, so it needn't be nearer the real one than the gap without.", "r²SCAN+rVV10 can choose the wrong magnetic order, or give one to a crystal that really has none."], "caution": "Some of these results are doubtful; see the notes after them.", "values": {"curie_temperature_K": 1.2, "mean_field_temperature_K": 3.3, "curie_weiss_temperature_K": 3.3, "model_keeps_the_order": true, "magnon_bandwidth_meV": 0.48, "spin_wave_stiffness_meV_Å2": 0.32, "exchange_stiffness_pJ_per_m": 0.01, "mean_spins_with_what_they_induce_μB": {"Eu": 7.0}, "chief_couplings": [{"pair": "Eu–Eu", "distance_Å": 4.23, "neighbours": 2, "J_meV": 0.38}, {"pair": "Eu–Eu", "distance_Å": 5.29, "neighbours": 2, "J_meV": 0.03}]}, "structure": {"cell": {"a": 4.225, "b": 13.256, "c": 10.577}, "sites": [["Tl", "4c", 0, 0.2515, 0.25], ["Eu", "4a", 0, 0, 0], ["Cl", "4c", 0, 0.9262, 0.25], ["Cl", "8f", 0, 0.3608, 0.5516]], "relaxed_in": "r²SCAN+rVV10", "starting_structure": "a calculated one from the Open Quantum Materials Database"}, "ground_state": {"method": "r²SCAN+rVV10", "program": "dft", "energy_above_hull_meV_per_atom": 44, "magnetic_order": "ferromagnetic", "kind_of_order_is_decided_in_this_method": false}, "notes_on_the_results": {"notes": ["Europium's couplings are weak, so they can be sensitive to the PAW data, to the U, and to the orbitals on which that acts, which here are orthogonalised pseudo-atomic ones.", "In this calculation it is an insulator.", "All of one atom's couplings add up to: Eu +0.85 meV. The model fades them out between 7 and 14 Å, and each sum is of the faded ones, though the chief couplings are given whole.", "In the model this order is stable against every small turn, so no spiral, canting or other order lies lower.", "In one direction its order has next to no stiffness, since its layers or chains are hardly coupled or since couplings cancel, and a lone layer or chain of such spins never quite orders. So the Monte Carlo's figure is only an estimate: the temperature at which the order spreads across the finite sample that was simulated, or across one of its layers. Whether and where the real crystal orders would depend on its anisotropy and on quantum fluctuations, which are left out.", "The magnons are from linear spin-wave theory without anisotropy. Their stiffness is the geometric mean of three principal values that run from 0.06 to 2.0 meV Å².", "The response is on a k-mesh of 96 points, with a smearing of 0.05 eV.", "The remaining notes are on the crystal's structure and ground state.", "The magnetic order is undecided, since the lowest states are too close to rank with confidence.", "The gap depends on the order: in r²SCAN+rVV10 and on the same k-points, another state, with opposed spins and no net moment, has a gap that is 0.09 eV wider."]}, "run_times": {"this_property": ["r²SCAN+U single point (10 atoms, 81 k-points, spin-polarised, light settings): 14 s on 4 vCPUs (Intel Xeon).", "r²SCAN+U single point with exchange couplings (10 atoms, 96 k-points, spin-polarised): 5.6 min on 4 vCPUs (Intel Xeon).", "UppASD, classical Heisenberg Monte Carlo temperature scan with the model's ground state and spin waves (2 spins and 88 couplings per cell, supercells of some thousands of spins): 2.9 min on 2 vCPUs (AMD EPYC).", "Together these used 29 vCPU-minutes."]}}